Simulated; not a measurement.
{"formula": "CuAgZn2", "space_group": "P4/mmm", "property": "optical response and colour of a metal", "method": {"name": "r²SCAN", "program": "dft", "known_error": "In our tests on 21 metals, its reflectance near 633 nm missed the measured one by 4 percentage points in the median, but by 19 to 28 in copper, TiN and AuAl₂, and in an earlier test by 38 in VN."}, "notes": ["The spectrum is that of independent particles, without local fields or spin–orbit coupling. The free electrons' damping isn't calculated, but taken as 0.1 eV. The transitions between bands are smeared by 0.1 eV, and their lifetimes, which would smooth peaks and dips, are left out.", "A reflectance is a flat surface's at normal incidence, and the colour is that of its mirror reflection in daylight. They and ε are means over polarisations. The film is free-standing and has that mean ε, and the sunlight is AM1.5G. The sphere is far smaller than the wavelength, and a value for a range is a mean over photon energy. The dip is the lowest clear local minimum from 390 to 750 nm, and its place is only rough.", "r²SCAN puts the filled d bands of Cu and Ag too high, so any transitions from them begin too low, in a true metal by some tenths of an eV.", "The lowest plasmon is taken as the first energy at which ε₁ rises through zero with an ε₂ under 2, or under 5 if that zero is sharp. The strongest peak of energy loss can lie far higher. Over 8 eV ε₁ often grazes zero, so the plasmon can be many eV wide, and another zero could have counted. Its energy hasn't been tested against measurement."], "values": {"unscreened_plasma_energy_of_free_electrons_eV": 8.98, "least_unscreened_plasma_energy_over_polarisations_eV": 8.44, "polarisation_of_plasmon_and_onset": "none, as they are those of the mean ε", "lowest_plasmon_eV": 11.73, "interband_onset_eV": null, "reflectance_percent": {"450 nm": 51, "550 nm": 57, "633 nm": 90, "650 nm": 92}, "permittivity_at_633_nm": {"ε1": -14, "ε2": 3.1}, "dip_in_reflectance": {"wavelength_nm": 440, "reflectance_percent": 51}, "interband_ε2": {"0.5 eV": 21, "0.75 eV": 35, "1 eV": 15, "1.25 eV": 10, "1.5 eV": 4.1, "2 eV": 2.2, "3 eV": 11, "5 eV": 4.2}, "plasmonic_quality_−ε1/ε2_at_633_nm": 4.4, "colour_CIELAB": {"L*": 84, "a*": 16, "b*": 12, "C*": 20}, "sunlight_absorbed_by_an_opaque_piece_percent": 19, "daylight_through_a_10_nm_film_percent": 48, "width_of_hyperbolic_range_eV": 0.0, "absorption_of_a_small_sphere_in_water_um2_per_um3": {"400 to 700 nm": 24, "700 to 1350 nm": 0.81}, "mean_interband_ε2_from_800_to_2500_nm": 17}, "structure": {"cell": {"a": 2.937, "c": 6.476}, "sites": [["Cu", "1a", 0, 0, 0], ["Ag", "1b", 0, 0, 0.5], ["Zn", "2h", 0.5, 0.5, 0.2215]], "relaxed_in": "r²SCAN", "starting_structure": "a calculated one from the Alexandria database"}, "ground_state": {"method": "r²SCAN", "program": "dft", "energy_above_hull_meV_per_atom": 24, "magnetic_order": "none"}, "notes_on_the_results": {"notes": ["The free electrons' plasma energy is 8.98 eV (9.2 across c and 8.4 along c). With the transitions between bands, the lowest plasmon lies at 11.73 eV, where the mean ε₁ rises through zero and ε₂, with the free electrons' part, is 1.5.", "Up to 8 eV, the mean ε₂ of the transitions between bands has local peaks of 36 at 0.7 eV and 11 at 3.2 eV. It is already over 1 at 0.3 eV, the lowest energy that is looked at, so no onset is given. A clear window, in which it stays under 1 just above the plasmon, is looked for only where the plasmon lies under 5 eV.", "At 633 nm, depending on the polarisation, it reflects 92% across c and 86% along c, a contrast of 6 points.", "Between 0.5 and 5 eV, a small sphere of it in water absorbs with its most prominent peak at 2.20 eV, where its cross-section for each volume is 36 μm² per μm³ and ε is −5.3 + 5.0i for the polarisation that absorbs most. By 5 eV that cross-section has risen further, to 127. The sphere's plasmon needs ε₁ near −3.5 and a small ε₂."]}, "run_times": {"this_property": ["r²SCAN single point with independent-particle optics (4 atoms, 1,024 k-points, 19 empty bands, k·p interpolation between the k-points): 2.6 min on 4 vCPUs (AMD EPYC)."]}}